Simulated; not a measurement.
{"formula": "ThRu2", "space_group": "Fd-3m", "property": "shifts of the vibrations at Γ with pressure", "method": {"name": "harmonic modes at Γ, from force constants by displacements in r²SCAN, in cells with 2% less and more volume, with the shape and atoms relaxed, in the same magnetic order", "program": "The DFT code, with our own scripts for the modes and their slopes", "known_error": "In our only test on a metal, Sb, the slope was nearly twice the measured one, while in 14 insulators without moments, half of 62 measured slopes, all under 10 cm⁻¹ per GPa, were met within 0.4."}, "notes": ["A Grüneisen parameter is −d ln ν/d ln V, and a slope is that times the frequency over the bulk modulus, both at zero pressure and 0 K.", "Under 50 cm⁻¹ neither a Grüneisen parameter nor a slope counts as a value, since a small error in the forces can change them much.", "In our tests, two codes' Grüneisen parameters differed by up to 0.15 for lines above 170 cm⁻¹, and mostly by up to 0.4 for those from 90 to 150, and none under 90 was compared. For a line near 90 cm⁻¹ that pressure softens fast, they were −5.9 and −4.4.", "In our tests on 20 non-magnetic metals in r²SCAN, 1.5 times the k-points along each axis changed the highest line's Grüneisen parameter by 3% or less in 18, and by 10 and 14% in the other two.", "The magnetic order lowers the symmetry, and so splits some lines. Their means are given.", "The k-points can move a metal's low modes far: in our tests a denser mesh raised one by half in one metal, and made a large imaginary one real in another.", "The vibrations are calculated without spin–orbit coupling, which can shift them with such heavy atoms.", "The remaining notes are on the crystal's structure and ground state.", "The magnetic orders were compared without spin–orbit coupling, which is strong on Ru, and can change which is lowest."], "caution": "Some of these results are doubtful; see the notes after them.", "values": {"highest_mode_slope_cm-1_per_GPa": 4.1, "highest_mode_gruneisen_parameter": 3.01, "least_gruneisen_parameter_of_modes_from_50_cm-1": 1.3, "modes": [{"frequency_cm-1": 35, "symmetry": "T2u", "allowed_in": "neither Raman nor infrared", "gruneisen_parameter": null, "slope_cm-1_per_GPa": null, "kinetic_energy_and_motion": "Ru 100%"}, {"frequency_cm-1": 73, "symmetry": "T1u", "allowed_in": "infrared", "gruneisen_parameter": 4.2, "slope_cm-1_per_GPa": 1.8, "kinetic_energy_and_motion": "Ru 67%, Th 33%"}, {"frequency_cm-1": 102, "symmetry": "T2g", "allowed_in": "Raman", "gruneisen_parameter": 1.3, "slope_cm-1_per_GPa": 0.7, "kinetic_energy_and_motion": "Th 100%"}, {"frequency_cm-1": 126, "symmetry": "Eu", "allowed_in": "neither Raman nor infrared", "gruneisen_parameter": 3.0, "slope_cm-1_per_GPa": 2.2, "kinetic_energy_and_motion": "Ru 100%"}, {"frequency_cm-1": 155, "symmetry": "T1u", "allowed_in": "infrared", "gruneisen_parameter": 3.2, "slope_cm-1_per_GPa": 2.8, "kinetic_energy_and_motion": "Ru 87%"}, {"frequency_cm-1": 239, "symmetry": "A2u", "allowed_in": "neither Raman nor infrared", "gruneisen_parameter": 3.01, "slope_cm-1_per_GPa": 4.1, "kinetic_energy_and_motion": "Ru 100%"}], "bulk_modulus_GPa": 177}, "structure": {"origin_choice": 2, "cell": {"a": 7.638}, "sites": [["Th", "8a", 0.125, 0.125, 0.125], ["Ru", "16d", 0.5, 0.5, 0.5]], "relaxed_in": "r²SCAN", "starting_structure": "a measured one from the Crystallography Open Database"}, "ground_state": {"method": "r²SCAN", "program": "dft", "energy_above_hull_meV_per_atom": 59, "magnetic_order": "ferrimagnetic", "kind_of_order_is_decided_in_this_method": false}, "notes_on_the_results": {"notes": ["If it's really a metal, free electrons largely hide the infrared lines.", "A separate calculation of its harmonic spectrum, by frozen waves, found no imaginary mode at its own wavevectors.", "The remaining notes are on the crystal's structure and ground state.", "The magnetic order is undecided, since the lowest states are too close to rank with confidence. DFT often gives a metal weak moments that the real one lacks, so this one's may not be real.", "In its magnetic order, a distortion strains the crystal by up to 0.8%, which is averaged out in the structure that is given."]}, "run_times": {"this_property": ["r²SCAN relaxation in a fixed cell, 7 runs (12 atoms, 500 k-points, spin-polarised): from 40 s (2 steps) to 58 s (3 steps) on 16 vCPUs (AMD EPYC), summing to 5.9 min.", "r²SCAN finite-difference Γ-point phonons with their ground state, 3 runs (12 atoms, 500 k-points, spin-polarised): 13 to 20 min each on 16 vCPUs, summing to 52 min.", "Together these used 15 vCPU-hours."]}}